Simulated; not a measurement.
{"formula": "MnSe2", "space_group": "Pa-3", "property": "Bader charges", "method": {"name": "r²SCAN, with Bader's analysis of the density", "program": "our DFT code", "known_error": "In our tests on over 100 crystals, our DFT code's and VASP's mean charges of an element differed by 0.01 e in the median, and by about 0.3 e at most, in perchlorates, where our DFT code's match a calculation with all the electrons."}, "notes": ["A Bader charge is not an oxidation state: in a salt it's usually smaller, and in an alloy it also counts how the atoms share the space.", "Our own script averages the atoms' charges, and gives any maximum of the density on a bond between two like atoms of a non-metal or metalloid to those atoms.", "The remaining notes are on the crystal's structure and ground state.", "A real form can lie above another if it is made at high pressure or temperature. DFT can also misrank two forms, as r²SCAN puts rutile above anatase, and hcp Co above bcc.", "r²SCAN can choose the wrong magnetic order, or give one to a crystal that really has none."], "caution": "The crystal's structure or ground state is in some doubt; see the notes after the results.", "structure": {"cell": {"a": 6.407}, "sites": [["Mn", "4a", 0, 0, 0], ["Se", "8c", 0.3924, 0.3924, 0.3924]], "relaxed_in": "r²SCAN", "starting_structure": "a measured one from the Crystallography Open Database"}, "values": {"mean_charges_e": {"Mn": 1.16, "Se": -0.58}, "mean_basin_volumes_Å3": {"Mn": 12.6, "Se": 26.5}}, "ground_state": {"method": "r²SCAN", "program": "our DFT code", "energy_above_hull_meV_per_atom": 47, "magnetic_order": "antiferromagnetic"}, "notes_on_the_results": {"notes": ["The remaining notes are on the crystal's structure and ground state.", "The crystal lies 47 meV per atom above another structure of this formula, one from our own calculations in space group P-3m1.", "In rougher runs, whose k-points may differ, another magnetic order has nearly the lowest one's energy, and a gap in r²SCAN that is about 0.4 eV narrower.", "In its magnetic order, a distortion shifts atoms by up to 0.01 Å, which is averaged out in the structure that is given.", "Without a U, the gap in r²SCAN of a compound with moments on an open d shell can be several times too narrow."]}, "run_times": {"this_property": ["Our DFT code, r²SCAN single point with Bader charges (24 atoms, 64 k-points, spin-polarised): 45 s on 16 vCPUs (AMD EPYC)."]}}